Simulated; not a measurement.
{"series": "A film of a polar (Pca2₁) fluorite-type crystal (001), 8 cation planes thick, at the polar bulk's lattice, between NiO₂-ended LaNiO₃(001) electrodes", "what_changes": "the film", "about": "These values are gathered from the members' own records, and the series may have further members that aren't given here. A pair of members is compared in the methods that have both. The methods disagree on it if two put it in opposite orders, each by more than any stated margin, and it's otherwise too close to tell if one is within that margin. Signs are counted likewise. A percentage is null where the mean size is within the margin. Agreement between methods doesn't show that they're right.", "quantities": [{"quantity": "the electron barrier with the polarisation pointing away from the electrode, where HSE06 was also run in the whole stack, in eV", "methods_and_checks": ["Each is a shorted, periodic stack at 0 K, relaxed in r²SCAN+rVV10 in VASP from one domain, with interfaces that the learned potential PET-MAD proposed. The other methods are single points on that structure. The electrodes are strained onto the film, by amounts and in cells that can differ between members. An alloy is one ordered arrangement. A stack with an electrode of pure Fe, Co or Ni has collinear spin, and any other has no spin, even if it's magnetic. A barrier is the distance from the Fermi level to the film's band edge, extrapolated to its outermost cations along the straight line of the electrostatic potential at its middle's atoms, whose slope is the field. In a polar (001) fluorite that line is fitted with a tail from each face, which falls to 31% a plane, so its field is the one that the middle would have without the faces' distortions. The values with HSE06's edges are r²SCAN+rVV10's, moved by HSE06's shift of the edge in the film's bulk, so for one bulk their changes are r²SCAN+rVV10's own. These ideal interfaces miss our marks against measured ones, which are rough, oxidised and full of defects. Our 52 barriers with HSE06's edges are a mean of 0.6 eV (28%) off, counting three that we couldn't calculate as wholly wrong, and their changes between electrodes 0.47 eV (94%), with 71% of signs right. In GaN the Fermi level always came out too near the valence band, by up to 1.2 eV. In our own tests, HSE06 in the whole stack differed from its edges alone by a mean of 0.15 eV, and by up to 0.7 (25%). An electrode twice as thick moved two stacks' barriers by up to 0.07 eV (3%), and Quantum ESPRESSO matched VASP's PBEsol barriers to a mean of 0.01 eV (under 1%). Faces of nearly the same energy can have very different barriers, and the search can miss a lower one. Between HfO₂, Hf₀.₅Zr₀.₅O₂ and ZrO₂ on one electrode, beyond the usual shift between those films, 30% of the barriers differed by over 0.25 eV (14% of their mean), and the worst by 2.5 eV, which can reverse the change on switching. So such a difference may come from the face that was found, and not from the film or electrode."], "members": [{"member": "HfO₂", "note": "Its cell has 26 Å², with an electrode strained by up to 7%. It has doubts on a distorted electrode, spin and carriers that may spill into the film in r²SCAN+rVV10.", "HSE06's edges on r²SCAN+rVV10's line-up": 5.27, "HSE06 in the whole stack": 5.55}, {"member": "Hf₀.₅Zr₀.₅O₂", "note": "Its cell has 26 Å², with an electrode strained by up to 6%. It has doubts on a distorted electrode and carriers that may spill into the film in r²SCAN+rVV10.", "HSE06's edges on r²SCAN+rVV10's line-up": 4.94, "HSE06 in the whole stack": 5.15}, {"member": "ZrO₂", "note": "Its cell has 27 Å², with an electrode strained by up to 6%. It has doubts on a distorted electrode and spin. ", "HSE06's edges on r²SCAN+rVV10's line-up": 4.75, "HSE06 in the whole stack": 4.92}], "agreement": {"margin": 0.05, "HSE06 in the whole stack against HSE06's edges on r²SCAN+rVV10's line-up": {"on_each_member's_sign": {"agree": 3, "disagree": 0}, "on_each_pair's_order": {"agree": 3, "disagree": 0}, "mean_difference": 0.22, "mean_absolute_difference_as_percent_of_the_mean_size": 4.4, "mean_absolute_difference_in_changes_between_members_as_percent_of_their_mean_size": 21.2}}}, {"quantity": "the electron barrier with the polarisation pointing towards the electrode, where HSE06 was also run in the whole stack, in eV", "methods_and_checks": ["Each is a shorted, periodic stack at 0 K, relaxed in r²SCAN+rVV10 in VASP from one domain, with interfaces that the learned potential PET-MAD proposed. The other methods are single points on that structure. The electrodes are strained onto the film, by amounts and in cells that can differ between members. An alloy is one ordered arrangement. A stack with an electrode of pure Fe, Co or Ni has collinear spin, and any other has no spin, even if it's magnetic. A barrier is the distance from the Fermi level to the film's band edge, extrapolated to its outermost cations along the straight line of the electrostatic potential at its middle's atoms, whose slope is the field. In a polar (001) fluorite that line is fitted with a tail from each face, which falls to 31% a plane, so its field is the one that the middle would have without the faces' distortions. The values with HSE06's edges are r²SCAN+rVV10's, moved by HSE06's shift of the edge in the film's bulk, so for one bulk their changes are r²SCAN+rVV10's own. These ideal interfaces miss our marks against measured ones, which are rough, oxidised and full of defects. Our 52 barriers with HSE06's edges are a mean of 0.6 eV (28%) off, counting three that we couldn't calculate as wholly wrong, and their changes between electrodes 0.47 eV (94%), with 71% of signs right. In GaN the Fermi level always came out too near the valence band, by up to 1.2 eV. In our own tests, HSE06 in the whole stack differed from its edges alone by a mean of 0.15 eV, and by up to 0.7 (25%). An electrode twice as thick moved two stacks' barriers by up to 0.07 eV (3%), and Quantum ESPRESSO matched VASP's PBEsol barriers to a mean of 0.01 eV (under 1%). Faces of nearly the same energy can have very different barriers, and the search can miss a lower one. Between HfO₂, Hf₀.₅Zr₀.₅O₂ and ZrO₂ on one electrode, beyond the usual shift between those films, 30% of the barriers differed by over 0.25 eV (14% of their mean), and the worst by 2.5 eV, which can reverse the change on switching. So such a difference may come from the face that was found, and not from the film or electrode."], "members": [{"member": "HfO₂", "note": "Its cell has 26 Å², with an electrode strained by up to 7%. It has doubts on a distorted electrode, spin and carriers that may spill into the film in r²SCAN+rVV10.", "HSE06's edges on r²SCAN+rVV10's line-up": 5.09, "HSE06 in the whole stack": 5.29}, {"member": "Hf₀.₅Zr₀.₅O₂", "note": "Its cell has 26 Å², with an electrode strained by up to 6%. It has doubts on a distorted electrode and carriers that may spill into the film in r²SCAN+rVV10.", "HSE06's edges on r²SCAN+rVV10's line-up": 4.76, "HSE06 in the whole stack": 4.89}, {"member": "ZrO₂", "note": "Its cell has 27 Å², with an electrode strained by up to 6%. It has doubts on a distorted electrode and spin. ", "HSE06's edges on r²SCAN+rVV10's line-up": 4.6, "HSE06 in the whole stack": 4.66}], "agreement": {"margin": 0.05, "HSE06 in the whole stack against HSE06's edges on r²SCAN+rVV10's line-up": {"on_each_member's_sign": {"agree": 3, "disagree": 0}, "on_each_pair's_order": {"agree": 3, "disagree": 0}, "mean_difference": 0.13, "mean_absolute_difference_as_percent_of_the_mean_size": 2.7, "mean_absolute_difference_in_changes_between_members_as_percent_of_their_mean_size": 28.6}}}, {"quantity": "the electron barrier at the top electrode, with the polarisation pointing towards it, with HSE06's band edges, in eV", "methods_and_checks": ["Each is a shorted, periodic stack at 0 K, relaxed in r²SCAN+rVV10 in VASP from one domain, with interfaces that the learned potential PET-MAD proposed. The other methods are single points on that structure. The electrodes are strained onto the film, by amounts and in cells that can differ between members. An alloy is one ordered arrangement. A stack with an electrode of pure Fe, Co or Ni has collinear spin, and any other has no spin, even if it's magnetic. A barrier is the distance from the Fermi level to the film's band edge, extrapolated to its outermost cations along the straight line of the electrostatic potential at its middle's atoms, whose slope is the field. In a polar (001) fluorite that line is fitted with a tail from each face, which falls to 31% a plane, so its field is the one that the middle would have without the faces' distortions. The values with HSE06's edges are r²SCAN+rVV10's, moved by HSE06's shift of the edge in the film's bulk, so for one bulk their changes are r²SCAN+rVV10's own. These ideal interfaces miss our marks against measured ones, which are rough, oxidised and full of defects. Our 52 barriers with HSE06's edges are a mean of 0.6 eV (28%) off, counting three that we couldn't calculate as wholly wrong, and their changes between electrodes 0.47 eV (94%), with 71% of signs right. In GaN the Fermi level always came out too near the valence band, by up to 1.2 eV. In our own tests, HSE06 in the whole stack differed from its edges alone by a mean of 0.15 eV, and by up to 0.7 (25%). An electrode twice as thick moved two stacks' barriers by up to 0.07 eV (3%), and Quantum ESPRESSO matched VASP's PBEsol barriers to a mean of 0.01 eV (under 1%). Faces of nearly the same energy can have very different barriers, and the search can miss a lower one. Between HfO₂, Hf₀.₅Zr₀.₅O₂ and ZrO₂ on one electrode, beyond the usual shift between those films, 30% of the barriers differed by over 0.25 eV (14% of their mean), and the worst by 2.5 eV, which can reverse the change on switching. So such a difference may come from the face that was found, and not from the film or electrode."], "members": [{"member": "HfO₂", "note": "Its cell has 26 Å², with an electrode strained by up to 7%. It has doubts on a distorted electrode, spin and carriers that may spill into the film in r²SCAN+rVV10.", "HSE06's edges on r²SCAN+rVV10's line-up": 5.09}, {"member": "Hf₀.₅Zr₀.₅O₂", "note": "Its cell has 26 Å², with an electrode strained by up to 6%. It has doubts on a distorted electrode and carriers that may spill into the film in r²SCAN+rVV10.", "HSE06's edges on r²SCAN+rVV10's line-up": 4.76}, {"member": "ZrO₂", "note": "Its cell has 27 Å², with an electrode strained by up to 6%. It has doubts on a distorted electrode and spin. ", "HSE06's edges on r²SCAN+rVV10's line-up": 4.6}]}, {"quantity": "the electron barrier at the top electrode, with the polarisation pointing towards it, in eV", "methods_and_checks": ["Each is a shorted, periodic stack at 0 K, relaxed in r²SCAN+rVV10 in VASP from one domain, with interfaces that the learned potential PET-MAD proposed. The other methods are single points on that structure. The electrodes are strained onto the film, by amounts and in cells that can differ between members. An alloy is one ordered arrangement. A stack with an electrode of pure Fe, Co or Ni has collinear spin, and any other has no spin, even if it's magnetic. A barrier is the distance from the Fermi level to the film's band edge, extrapolated to its outermost cations along the straight line of the electrostatic potential at its middle's atoms, whose slope is the field. In a polar (001) fluorite that line is fitted with a tail from each face, which falls to 31% a plane, so its field is the one that the middle would have without the faces' distortions. These ideal interfaces miss our marks against measured ones, which are rough, oxidised and full of defects. Our 52 barriers with HSE06's edges are a mean of 0.6 eV (28%) off, counting three that we couldn't calculate as wholly wrong, and their changes between electrodes 0.47 eV (94%), with 71% of signs right. In GaN the Fermi level always came out too near the valence band, by up to 1.2 eV. In our own tests, HSE06 in the whole stack differed from its edges alone by a mean of 0.15 eV, and by up to 0.7 (25%). An electrode twice as thick moved two stacks' barriers by up to 0.07 eV (3%), and Quantum ESPRESSO matched VASP's PBEsol barriers to a mean of 0.01 eV (under 1%). Faces of nearly the same energy can have very different barriers, and the search can miss a lower one. Between HfO₂, Hf₀.₅Zr₀.₅O₂ and ZrO₂ on one electrode, beyond the usual shift between those films, 30% of the barriers differed by over 0.25 eV (14% of their mean), and the worst by 2.5 eV, which can reverse the change on switching. So such a difference may come from the face that was found, and not from the film or electrode."], "members": [{"member": "HfO₂", "note": "Its cell has 26 Å², with an electrode strained by up to 7%. It has doubts on a distorted electrode, spin and carriers that may spill into the film in r²SCAN+rVV10.", "r²SCAN+rVV10": 4.67, "PBEsol": 4.19, "LDA": 4.12, "RPBE": 4.35}, {"member": "Hf₀.₅Zr₀.₅O₂", "note": "Its cell has 26 Å², with an electrode strained by up to 6%. It has doubts on a distorted electrode and carriers that may spill into the film in r²SCAN+rVV10.", "r²SCAN+rVV10": 4.34, "PBEsol": 3.88, "LDA": 3.84, "RPBE": 3.97}, {"member": "ZrO₂", "note": "Its cell has 27 Å², with an electrode strained by up to 6%. It has doubts on a distorted electrode and spin. ", "r²SCAN+rVV10": 4.2, "PBEsol": 3.74, "LDA": 3.72, "RPBE": 3.81}], "agreement": {"margin": 0.05, "all methods": {"on_each_member's_sign": {"agree": 3, "disagree": 0}, "on_each_pair's_order": {"agree": 3, "disagree": 0}}, "PBEsol against r²SCAN+rVV10": {"on_each_member's_sign": {"agree": 3, "disagree": 0}, "on_each_pair's_order": {"agree": 3, "disagree": 0}, "mean_difference": -0.467, "mean_absolute_difference_as_percent_of_the_mean_size": 10.6, "mean_absolute_difference_in_changes_between_members_as_percent_of_their_mean_size": 4.3}, "LDA against r²SCAN+rVV10": {"on_each_member's_sign": {"agree": 3, "disagree": 0}, "on_each_pair's_order": {"agree": 3, "disagree": 0}, "mean_difference": -0.51, "mean_absolute_difference_as_percent_of_the_mean_size": 11.6, "mean_absolute_difference_in_changes_between_members_as_percent_of_their_mean_size": 14.9}, "RPBE against r²SCAN+rVV10": {"on_each_member's_sign": {"agree": 3, "disagree": 0}, "on_each_pair's_order": {"agree": 3, "disagree": 0}, "mean_difference": -0.36, "mean_absolute_difference_as_percent_of_the_mean_size": 8.2, "mean_absolute_difference_in_changes_between_members_as_percent_of_their_mean_size": 14.9}}}, {"quantity": "the electron barrier at the top electrode, with the polarisation pointing away from it, with HSE06's band edges, in eV"}, {"quantity": "the electron barrier at the top electrode, with the polarisation pointing away from it, in eV"}, {"quantity": "the upward polarisation in the film's middle, as a share of the bulk's at the same strain, after relaxing from the upward state", "methods_and_checks": ["Each is a shorted, periodic stack at 0 K, relaxed in r²SCAN+rVV10 in VASP from one domain, with interfaces that the learned potential PET-MAD proposed. The other methods are single points on that structure. The electrodes are strained onto the film, by amounts and in cells that can differ between members. An alloy is one ordered arrangement. A stack with an electrode of pure Fe, Co or Ni has collinear spin, and any other has no spin, even if it's magnetic. The barriers' changes on switching also miss our mark. Eight are a mean of 0.7 eV (130%) from measured ones, which is worse than guessing no change. SrRuO₃'s screening length on BaTiO₃ is 2.1 and 3.4 times two measured ones. An electrode twice as thick moved two stacks' changes by 0.05 eV (14 and 10%). Faces of nearly the same energy can have very different barriers, and the search can miss a lower one. Between HfO₂, Hf₀.₅Zr₀.₅O₂ and ZrO₂ on one electrode, beyond the usual shift between those films, 30% of the barriers differed by over 0.25 eV (14% of their mean), and the worst by 2.5 eV, which can reverse the change on switching. So such a difference may come from the face that was found, and not from the film or electrode."], "members": [{"member": "HfO₂", "note": "Its cell has 26 Å², with an electrode strained by up to 7%. It has doubts on a distorted electrode, spin and carriers that may spill into the film in r²SCAN+rVV10.", "r²SCAN+rVV10": 0.97}, {"member": "Hf₀.₅Zr₀.₅O₂", "note": "Its cell has 26 Å², with an electrode strained by up to 6%. It has doubts on a distorted electrode and carriers that may spill into the film in r²SCAN+rVV10.", "r²SCAN+rVV10": 0.95}, {"member": "ZrO₂", "note": "Its cell has 27 Å², with an electrode strained by up to 6%. It has doubts on a distorted electrode and spin. ", "r²SCAN+rVV10": 0.95}]}, {"quantity": "the top electrode's electron barrier with the polarisation pointing away from it, less that with it pointing towards it, in eV"}, {"quantity": "the top electrode's effective screening length, in Å"}, {"quantity": "the field along the polarisation, in MV/cm"}]}